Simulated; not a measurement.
{"formula": "MoRh5Pt2", "space_group": "Pbam", "property": "relaxed structure and formation energy", "method": {"name": "r²SCAN", "program": "dft", "known_error": "On alloys and other crystals with few anions or none in our tests, it missed measured formation enthalpies by 0.05 eV per atom and volumes by 1.5% on average. Its competing phases and elements may have used any of our builds. Put on one zero, their energies agreed within 0.13 meV per atom in nine of ten, but about one magnetic run in fifty ended in another state."}, "notes": ["A learned potential took the relaxation's first steps, and DFT finished it. No distortion of lower symmetry was looked for, except any that an order of spins or orbitals brings, so the crystal may be unstable against one.", "The values with spin–orbit coupling rest on a further run, with no atom moved. All the others leave it out.", "The hull is built from a list of measured and predicted phases of these elements, in the same method. Most of those were relaxed by a learned potential and then loosely by DFT, which in a few left the potential's cell as it was.", "In our tests the cohesive energies of 22 transition metals missed by 0.4 eV per atom on average, and a compound carries its elements' errors in proportion.", "The states at the Fermi level are averaged over about 0.1 eV.", "A label such as Rh1 counts that element's sites, in the structure's order.", "The formation energy is relative to bcc Mo, fcc Rh and fcc Pt.", "Our list of phases has no other structure of this formula, so none was compared."], "structure": {"cell": {"a": 5.412, "b": 10.911, "c": 3.867}, "sites": [["Mo", "2a", 0, 0, 0], ["Rh", "2c", 0, 0.5, 0], ["Rh", "4g", 0.0037, 0.2425, 0], ["Rh", "4h", 0.242, 0.8778, 0.5], ["Pt", "4h", 0.2469, 0.6239, 0.5]], "relaxed_in": "r²SCAN", "before_relaxation": {"source": "a calculated one from the Alexandria database", "space_group": "Pbam", "cell": {"a": 5.468, "b": 11.016, "c": 3.902}, "sites": [["Mo", "2a", 0, 0, 0], ["Rh", "2c", 0, 0.5, 0], ["Rh", "4g", 0.0038, 0.2427, 0], ["Rh", "4h", 0.2426, 0.8772, 0.5], ["Pt", "4h", 0.2475, 0.6234, 0.5]]}}, "values": {"formation_energy_eV_per_atom": -0.166, "energy_above_hull_meV_per_atom": 43, "cohesive_energy_eV_per_atom": 5.69, "band_gap_eV": 0.0, "states_at_fermi_level_per_eV_per_atom": 1.03, "unenhanced_sommerfeld_coefficient_mJ_per_K2_per_mol_of_atoms": 2.43, "density_g_per_cm3": 14.55, "volume_Å3_per_atom": 14.27, "magnetic_order": "none", "formation_energy_with_spin_orbit_eV_per_atom": -0.167, "band_gap_with_spin_orbit_eV": 0.0, "states_at_fermi_level_with_spin_orbit_per_eV_per_atom": 1.0, "dimensions_of_bonding": 3, "is_polar": false, "nearest_neighbours_Å": {"Mo–Rh": 2.65, "Rh–Pt": 2.68}, "neighbours": {"Mo": "8 Rh (2 at 2.65, 4 at 2.69 and 2 at 2.71 Å) and 4 Pt at 2.73 Å [cuboctahedron]", "Rh1": "2 Mo at 2.71 Å, 4 Pt at 2.71 Å and 6 Rh (4 at 2.73 and 2 at 2.81 Å) [cuboctahedron]", "Rh2": "1 Mo at 2.65 Å, 7 Rh at 2.69 to 2.81 Å and 4 Pt (2 at 2.69 and 2 at 2.78 Å) [cuboctahedron]", "Rh3": "4 Pt at 2.68 to 2.77 Å, 6 Rh (2 at 2.69, 2 at 2.73 and 2 at 2.80 Å) and 2 Mo at 2.69 Å [cuboctahedron]", "Pt": "10 Rh at 2.68 to 2.78 Å and 2 Mo at 2.73 Å [cuboctahedron]"}, "shortest_distances_of_other_pairs_Å": {"Pt–Pt": 3.8, "Mo–Mo": 3.87}, "lowest_mixture_of_other_formulas": [{"formula": "MoRh6Pt2", "space_group": "Fmm2", "share_of_atoms": 0.938, "formation_energy_eV_per_atom": -0.197, "structure_is_from": "our own calculations"}, {"formula": "MoPt2", "space_group": "Immm", "share_of_atoms": 0.062, "formation_energy_eV_per_atom": -0.387, "structure_is_from": "the Materials Project"}], "energy_above_that_mixture_meV_per_atom": 43}, "notes_on_the_results": {"notes": ["No lower state came from starting with parallel or opposed spins."]}, "run_times": {"relaxation_and_ground_state": ["The learned potential PET-MAD, first guess at the structure, which DFT may not use (16 atoms): 18 s on 4 vCPUs (AMD EPYC).", "r²SCAN single point, 4 runs (16 atoms): from 16 s (140 k-points, light settings) to 64 s (48 k-points, spin-polarised) on 4 vCPUs (Intel Xeon), summing to 2.3 min.", "r²SCAN single point, 18 runs: from 13 s (16 atoms, 140 k-points, spin-polarised, light settings) to 53 s (32 atoms, 96 k-points, spin-polarised, light settings) on 16 vCPUs (Intel Xeon), summing to 7.0 min.", "r²SCAN relaxation (16 atoms, 180 k-points, 5 steps): 17 s on 16 vCPUs (Intel Xeon).", "r²SCAN single point with band energies (16 atoms, 210 k-points, bands at 195 k-points): 17 s on 16 vCPUs (AMD EPYC).", "r²SCAN single point with density of states (16 atoms, 108 k-points, 864-point k-mesh for the density of states): 31 s on 16 vCPUs (Intel Xeon).", "r²SCAN+SOC single point with density of states (16 atoms, 108 k-points, 864-point k-mesh for the density of states): 70 s on 16 vCPUs (Intel Xeon).", "Together these used 2.6 vCPU-hours."]}}